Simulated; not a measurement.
{"formula": "CaYAu2In4", "space_group": "Amm2", "property": "plasma frequency and Fermi velocity", "method": {"name": "r²SCAN", "program": "The DFT code and BoltzTraP2 26.3.1", "known_error": "In our tests on 28 metals, its plasma frequencies missed the measured ones by 13% in the median and were mostly too high, most of all in the magnets Fe and FeSn, at 1.7 and 2.6 times the measured."}, "notes": ["BoltzTraP2 interpolated the bands from 505 irreducible k-points. The sums over the Fermi surface are at 300 K, without spin–orbit coupling. The plasma frequency is Drude's, unscreened. All electrons are taken to have one mean free path λ, which isn't calculated. Correlations that make electrons heavier are left out."], "values": {"plasma_frequency_eV": 3.51, "rms_fermi_velocity_1e5_m_per_s": 6.82, "resistivity_times_mean_free_path_1e-16_ohm_m2": 28.5, "lowest_plasma_frequency_eV": 3.14, "highest_plasma_frequency_eV": 3.89, "resistivity_times_mean_free_path_along_best_axis_1e-16_ohm_m2": 23.0, "resistivity_times_mean_free_path_along_worst_axis_1e-16_ohm_m2": 34.2}, "structure": {"cell": {"a": 7.471, "b": 4.578, "c": 10.82}, "sites": [["Ca", "2a", 0, 0, 0], ["Y", "2b", 0.5, 0, 0.155], ["Au", "2a", 0, 0, 0.2865], ["Au", "2b", 0.5, 0, 0.8688], ["In", "4c", 0.2017, 0, 0.7092], ["In", "4c", 0.3001, 0, 0.444]], "relaxed_in": "r²SCAN", "starting_structure": "a calculated one from the Open Quantum Materials Database"}, "ground_state": {"method": "r²SCAN", "program": "dft", "energy_above_hull_meV_per_atom": 21, "magnetic_order": "none"}, "notes_on_the_results": {"notes": ["The plasma frequency is 3.89 eV along b, 3.46 along a and 3.14 along c, with a root mean square of 3.51. On their own k-mesh, these sums have 0.23 states per eV and atom at the Fermi level.", "The resistivity times λ is 23.0 × 10⁻¹⁶ Ω m² along b, 30.8 along a and 34.2 along c, with a harmonic mean of 28.5."]}, "run_times": {"this_property": ["r²SCAN single point with band energies (8 atoms, 240 k-points, bands at 90 k-points): 29 s on 4 vCPUs (AMD EPYC).", "r²SCAN single point with band energies, 4 runs (8 atoms, 240 k-points): from 19 s (bands at 201 k-points) to 29 s (bands at 320 k-points) on 16 vCPUs (AMD EPYC), summing to 96 s.", "BoltzTraP2, band interpolation and Boltzmann transport, 3 runs (8 atoms, 5 bands): from 6 s (90 irreducible k-points) to 8 s (505 irreducible k-points) on 4 vCPUs (AMD EPYC), summing to 20 s.", "Together these used 29 vCPU-minutes."]}}